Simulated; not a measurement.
{"formula": "CsAu(N3)4", "space_group": "C2/c", "property": "Mössbauer parameters", "of": {"nucleus": "197Au"}, "method": {"name": "r²SCAN", "program": "dft", "known_error": "Those of linear gold(I) were 11 to 38% too small, and those of square-planar gold(III) up to 1.9 mm/s off, most of all where the measured one is near zero."}, "notes": ["Spin–orbit coupling is left out, which can move the gradients at and beside Au. In our tests it moved some heavy elements' by next to nothing, and Bi's in Bi₂Se₃ by over half.", "The remaining notes are on the crystal's structure and ground state.", "r²SCAN makes azides too stable beside N₂. So an azide can seem stable though the real one would release energy by giving off N₂.", "The gap in r²SCAN is typically 20 to 30% too narrow, by our tests."], "values": {"sites": {"Au": {"isomer_shift_mm_per_s": null, "quadrupole_splitting_mm_per_s": 1.77, "Vzz_1e21_V_per_m2": 16.6, "asymmetry": 0.12, "Vzz_axis": "at 88° to its shortest bond (to N)"}}}, "structure": {"cell": {"a": 10.355, "b": 11.045, "c": 8.45, "beta": 92.92}, "sites": [["Cs", "4e", 0, 0.0808, 0.25], ["Au", "4e", 0, 0.4895, 0.25], ["N", "8f", 0.0924, 0.1884, 0.6035], ["N", "8f", 0.1055, 0.2881, 0.6384], ["N", "8f", 0.1147, 0.3505, 0.175], ["N", "8f", 0.1328, 0.3917, 0.6714], ["N", "8f", 0.202, 0.1024, 0.9661], ["N", "8f", 0.2079, 0.3781, 0.1028]], "relaxed_in": "r²SCAN", "starting_structure": "a calculated one from the Materials Project"}, "ground_state": {"method": "r²SCAN", "program": "dft", "energy_above_hull_meV_per_atom": 561, "magnetic_order": "none"}, "notes_on_the_results": {"notes": ["The parameters are for atoms at rest. Velocities are for the γ ray of 77.3 keV. The splitting has the sign of eQVzz, for the ground level's tabulated quadrupole moment Q of +547 mb (Stone, IAEA, INDC(NDS)-0833, 2021).", "At Au the isomer shift comes out as +0.95 mm/s.", "By Löwdin's projections in the DFT code, Au's d orbitals hold 9.12 electrons, and dxy + dx²−y² − (dxz + dyz)/2 − dz² is −0.60, with z along the axis of Vzz. These counts move charge from anions to cations, so they compare only between sites with like neighbours, and to about 0.03 electron. A positive imbalance makes Vzz more positive, but uneven p orbitals, which aren't counted, often outweigh it.", "The isomer shift is against a source in Pt, from the density at the nucleus by a straight line that is fitted to the measured shifts of 12 sites. It misses those by nearly a fifth of their range, so the shift isn't given as a value."]}, "run_times": {"this_property": ["r²SCAN single point with electric field gradients (28 atoms, 96 k-points): 74 s on 4 vCPUs (Intel Xeon).", "r²SCAN single point (28 atoms, 96 k-points): 20 s on 16 vCPUs (AMD EPYC).", "Together these used 10 vCPU-minutes."]}}